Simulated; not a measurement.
{"formula": "CaIn5S8", "space_group": "F-43m", "property": "electric field gradients and quadrupole couplings", "method": {"name": "r²SCAN+rVV10", "program": "dft", "known_error": "In our tests on 74 crystals, 83 quadrupole couplings of various elements lay typically 10% from the measured ones, and within 25% four times in five, though small ones can be far off."}, "notes": ["The gradients are for atoms at rest. Vzz is the tensor's principal value of largest size. A coupling is the size of eQVzz/h, for the isotope's tabulated quadrupole moment Q (Stone, IAEA, INDC(NDS)-0833, 2021). A site's number counts its element's sites in the structure's order.", "Spin–orbit coupling is left out, which can move the gradients at and beside In. In our tests it moved some heavy elements' by next to nothing, and Bi's in Bi₂Se₃ by over half."], "caution": "Some of these results are doubtful; see the notes after them.", "structure": {"cell": {"a": 11.074}, "sites": [["Ca", "4a", 0, 0, 0], ["In", "4c", 0.25, 0.25, 0.25], ["In", "16e", 0.6266, 0.6266, 0.6266], ["S", "16e", 0.3848, 0.3848, 0.3848], ["S", "16e", 0.8625, 0.8625, 0.8625]], "relaxed_in": "r²SCAN+rVV10", "starting_structure": "a calculated one from the Alexandria database"}, "values": {"sites": {"Ca": {"Vzz_1e21_V_per_m2": 0.0}, "In1": {"Vzz_1e21_V_per_m2": 0.0}, "In2": {"Vzz_1e21_V_per_m2": -2.8, "asymmetry": 0.0, "Vzz_axis": "along ⟨111⟩", "isotope": "115In", "quadrupole_coupling_size_MHz": 52.2, "highest_NQR_line_MHz": 8.7}, "S1": {"Vzz_1e21_V_per_m2": 5.87, "asymmetry": 0.0, "isotope": "33S", "quadrupole_coupling_size_MHz": 9.85, "highest_NQR_line_MHz": 4.93}, "S2": {"Vzz_1e21_V_per_m2": -5.19, "asymmetry": 0.0, "isotope": "33S", "quadrupole_coupling_size_MHz": 8.7, "highest_NQR_line_MHz": 4.35}}}, "ground_state": {"method": "r²SCAN+rVV10", "program": "dft", "energy_above_hull_meV_per_atom": 73, "magnetic_order": "none"}, "notes_on_the_results": {"notes": ["By Löwdin's projections, In2's p orbital along the axis of Vzz holds 0.52 electrons, and the two across it 0.50 each on average. These counts move charge from anions to cations, so they compare only between sites with like neighbours, and to about 0.03 electron. In our tests an imbalance of under 0.2 electron followed the gradient poorly.", "At S1 and S2, a coarser mesh of k-points may change the gradient by up to a quarter, or by 0.04 × 10²¹ V/m² where it is small.", "The remaining notes are on the crystal's structure and ground state.", "The ground state's Fermi level lies about 1.6 eV above a gap of about 0.9 eV, with 1 electron between them for every 14 atoms."]}, "run_times": {"this_property": ["r²SCAN+rVV10 single point with electric field gradients (14 atoms, 8×8×8 k-mesh): 11 s on 16 vCPUs (AMD EPYC).", "r²SCAN+rVV10 single point with electric field gradients (14 atoms, 7×7×7 k-mesh): 29 s on 4 vCPUs (AMD EPYC).", "r²SCAN+rVV10 single point (14 atoms, 7×7×7 k-mesh): 31 s on 4 vCPUs (AMD EPYC).", "Together these used 6.9 vCPU-minutes."]}}